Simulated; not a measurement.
{"property": "formation energy and charge levels of a defect in a 2D semiconductor or insulator", "host": "monolayer GeS (puckered)", "formula": "GeS", "defect": "a vacancy on a site of S beside a vacancy on a site of S in the same plane of atoms", "symbol": "v_S–v_S", "series": ["Atoms on a site of S, beside a vacancy on a site of S in the same plane of atoms, in monolayer GeS, with what is put in changing", "Monolayers with a vacancy on the site of an anion beside a vacancy on the site of an anion in the same plane of atoms, with the host changing"], "method": "Plane-wave PAW DFT in our DFT code, on a free-standing monolayer that repeats only in its plane, with no symmetry and no vibrations. r²SCAN+rVV10 made 87 rough relaxations in a cell of 48 sites at one k-point, from different sites, remade bonds, random moves and net spins, and from the lowest neutral shapes among 120 relaxations in the learned potential PET-MAD and in another. r²SCAN+rVV10 relaxed the lowest few at each charge in the main cell of 100 sites at Γ, and HSE06, which has no dispersion here, relaxed the lowest few of those, and each charge's shape at the next. r²SCAN+rVV10 also tried HSE06's lowest. rev-vdW-DF2 relaxed only r²SCAN+rVV10's lowest, or failing that HSE06's. Each of these three functionals has its own lattice, which is held. Forces were brought under 0.025 eV/Å. The charges from −2 to +2 were tried. The screened hybrid is a single point on HSE06's structure. It is r²SCAN with a share of exact exchange that follows the sheet's calculated screening, from 12% at short range to 100% at long range. Spin–orbit coupling is only in the values that name it, which are single points with any moment along the normal. Each listed charge's lowest state in the main cell was tested by our DFT code's search for lower electronic states. A charged cell is corrected to a lone defect by our own form of the dielectric-slab correction (after Komsa and others, Phys. Rev. X 4, 031044), with r²SCAN+rVV10's static polarisabilities and the far atoms' potentials.", "lab_check_and_known_error": "This kind missed its lab check for levels, sites and ionisation energies, and passed it for the type of doping. The levels were measured by tunnelling in Mo and W dichalcogenides on substrates, while these sheets are free, and are themselves uncertain by 0.1 to 0.35 eV. With spin–orbit shifts added, HSE06's one-electron levels missed 21 measured depths by 0.30 eV on average (14% of the gap, against a mark of 10%), mostly by being shallower, and ordered 87% of clearly different pairs rightly. Its charge transition levels missed 12 by 0.29 eV (15%), the screened hybrid's by 0.27 (14%), and both ordered only 55% rightly. HSE06 had the measured type of doping in 24 of 26 cases, and the site, shape or spin in 10 of 14, some of them measured on thicker crystals, and two hosts' ionisation energies missed by 3% on average. Before doubtful measurements were set aside those were 25 of 29, 10 of 15 and, for three hosts, 6%. No formation energy was checked against a measurement. In r²SCAN+rVV10, and mostly in Mo and W dichalcogenides, a cell about twice as large moved formation energies and levels by 0.02 eV on average (under 1% of the mean energy or gap), though a shallow carrier's can move by 0.2. In that functional VASP repeated 49 formation energies to 0.02 eV on average (0.7% of their mean size), and 99 levels to under 0.01 eV (0.3% of the gap). In 59 cases from across this kind, a search with three times the starts found an HSE06 state that was over 0.1 eV lower (4% of a typical gap) at 10 of 195 charges, by up to 0.85 eV, though at none in a Mo or W dichalcogenide.", "definitions": "A defect counts as named while its guests stay near their sites and no other atom leaves its own by most of a bond. Other defects of the same atoms, such as swaps, weren't searched in full. Charge transition levels are thermodynamic, between the lowest shapes and spins found at each charge, and include the weakly screened energy of charging a sheet in vacuum. Of the band gaps, only the screened hybrid's and G₀W₀'s have that energy too, so a level just beyond another method's edge (a negative depth) can be inside a free sheet's gap. The screened hybrid's depths can be a few tenths of an eV too large, as its gap is mostly wider than G₀W₀'s and lacks spin–orbit coupling. A substrate or a dielectric would narrow the gap, and make donors and acceptors shallower. A carrier spreads over the cell if its mean weight on the outer half of the atoms is over 60% of that on all. A charge that is only such a carrier isn't counted, and a method that doesn't hold a charge has no value for its levels. A defect that is positive at mid-gap acts as a donor, and one that is negative as an acceptor, while a neutral one may still be a deep trap. There two charges are given where a level lies within 0.1 eV, and a neutral defect's spread carrier counts as given up. The screening length is 2π times the in-plane polarisability. One-electron levels are Kohn–Sham eigenvalues above that method's valence band, aligned by the far atoms with no charge correction. They're among the ten bands on either side of the last filled one, less those that spread over the cell. Without spin or spin–orbit coupling each holds two electrons. HSE06's solid reservoirs have r²SCAN+rVV10's cells, which are scaled to its own minimum unless they hold layers, chains or molecules. In a limit that is rich in one of the host's elements, the monolayer sets the other's, and no further compound is considered. A method in which the monolayer is unstable against its elements has no such limits. Heights count from the bent sheet, and nearest atoms are in Å from the defect's middle, with z along the normal. Moments are Hirshfeld's. A small v is a vacancy.", "notes": ["In HSE06 and r²SCAN+rVV10 neutral v_S–v_S is metastable, since the same atoms are lower as another defect, which is described at the end. No barrier between them was calculated, and no other neutral value is of that form.", "At the charge -2 the atoms ended in HSE06 as another defect than when neutral, or didn't settle, so the levels and the stable charges leave it out.", "In the screened hybrid the charge +2 is stable over less than 0.15 eV, which is within the method's error."], "host_values": {"lattice_constants_Å": {"HSE06": [3.543, 4.653], "r²SCAN+rVV10": [3.533, 4.606], "rev-vdW-DF2": [3.67, 4.376]}, "bonds_in_HSE06_Å": {"Ge–S": [2.4, 2.41]}, "band_gap_eV": {"HSE06": 2.46, "screened hybrid": 3.46, "r²SCAN+rVV10": 1.98, "rev-vdW-DF2": 1.65, "r²SCAN+rVV10 with spin–orbit coupling": 1.96, "G₀W₀ from r²SCAN, on HSE06's structure": 3.44}, "valence_band_from_the_vacuum_eV": {"HSE06": -5.59, "screened hybrid": -6.14, "r²SCAN+rVV10": -5.34, "rev-vdW-DF2": -5.16, "r²SCAN+rVV10 with spin–orbit coupling": -5.34}, "static_screening_length_in_r²SCAN+rVV10_Å": 34.8, "carriers_trapped_by_the_perfect_sheet": {"about": "In the same cells and methods, the sheet with no defect was searched for a pair of holes or of electrons that traps itself, from joined atoms and broken bonds, and in HSE06 for a single carrier, from a few distortions. A positive depth means that they are lower trapped than in the band, and a negative one that the state is metastable. No barrier to trapping was calculated, and none of this was checked against a measurement.", "states": [{"carriers": "an electron", "structure_in_HSE06": "No bond is made or broken. The sheet bends by 0.1 Å across the cell. The largest moment is 0.28 μB, on Ge.", "transition": "(0/-1)", "below_the_conduction_band_eV": {"HSE06": -0.33, "screened hybrid": 0.19}}, {"carriers": "two electrons", "structure_in_HSE06": "One S lies 0.87 Å outwards and 0.64 Å sideways from a site of S, with 2 Ge at 2.31 Å. From it, that site's other neighbours are 1 Ge at 3.06 Å. Of the host's atoms, these have drawn apart: Ge–S from 2.41 to 3.12 Å and Ge–S from 2.41 to 3.13 Å. The sheet bends by 0.4 Å across the cell.", "transition": "(0/-2)", "below_the_conduction_band_eV": {"HSE06": -0.29, "screened hybrid": 0.2, "r²SCAN+rVV10": -0.5}}, {"carriers": "a hole", "structure_in_HSE06": "No bond is made or broken. The sheet bends by 0.2 Å across the cell. The largest moment is 0.40 μB, on Ge.", "transition": "(+1/0)", "above_the_valence_band_eV": {"HSE06": -0.45, "screened hybrid": 0.01}}, {"carriers": "two holes", "structure_in_HSE06": "One S lies 0.40 Å outwards and 1.13 Å sideways from a site of S, with 3 Ge at 2.27, 2.50 and 2.58 Å. From it, that site's other neighbours are 1 Ge at 4.03 Å. The sheet bends by 0.5 Å across the cell.", "transition": "(+2/0)", "above_the_valence_band_eV": {"HSE06": -0.61, "screened hybrid": -0.24, "r²SCAN+rVV10": -0.97}}]}, "formation_energy_eV_per_formula_unit": {"HSE06": -0.44, "r²SCAN+rVV10": -0.32, "rev-vdW-DF2": -0.46}}, "formation_energy_when_neutral_eV": {"caution": "Some of these results are doubtful; see the notes after them.", "from α-S": {"HSE06": 3.79, "r²SCAN+rVV10": 3.92, "rev-vdW-DF2": 3.77}, "Ge-rich": {"HSE06": 2.9, "r²SCAN+rVV10": 3.27, "rev-vdW-DF2": 2.84}, "S-rich": {"HSE06": 3.79, "r²SCAN+rVV10": 3.92, "rev-vdW-DF2": 3.77}, "notes_on_the_results": {"caution": ["At the charge 0 the same atoms were 0.4 eV lower as another defect, in HSE06, which isn't counted."]}}, "energy_to_part_it_into_its_two_neutral_defects_eV": {"HSE06": 0.17, "r²SCAN+rVV10": 0.16, "rev-vdW-DF2": 0.28}, "charge_with_the_Fermi_level_at_mid_gap": {"HSE06": "0", "screened hybrid": "0", "r²SCAN+rVV10": "0", "rev-vdW-DF2": "0"}, "charges_stable_within_the_gap": {"HSE06": [1, 0, -1], "screened hybrid": [2, 1, 0, -1]}, "charge_transition_levels": [{"transition": "(+2/+1)", "caution": "Some of these results are doubtful; see the notes after them.", "from_the_vacuum_eV": {"HSE06": -5.82, "screened hybrid": -6.02, "r²SCAN+rVV10": -5.94, "rev-vdW-DF2": -5.73, "r²SCAN+rVV10 with spin–orbit coupling": -5.94}, "above_the_valence_band_eV": {"HSE06": -0.23, "screened hybrid": 0.12, "r²SCAN+rVV10": -0.6, "rev-vdW-DF2": -0.58, "r²SCAN+rVV10 with spin–orbit coupling": -0.6}, "below_the_conduction_band_eV": {"HSE06": 2.68, "screened hybrid": 3.34, "r²SCAN+rVV10": 2.58, "rev-vdW-DF2": 2.23, "r²SCAN+rVV10 with spin–orbit coupling": 2.56}, "notes_on_the_results": {"caution": ["In the screened hybrid the perfect sheet's own level for trapped holes is deeper than this one or within 0.2 eV of it, so in this step the defect holds them little better, if at all."]}}, {"transition": "(+1/0)", "caution": "Some of these results are doubtful; see the notes after them.", "from_the_vacuum_eV": {"HSE06": -4.77, "screened hybrid": -4.83, "r²SCAN+rVV10": -4.83, "rev-vdW-DF2": -4.85, "r²SCAN+rVV10 with spin–orbit coupling": -4.83}, "above_the_valence_band_eV": {"HSE06": 0.82, "screened hybrid": 1.31, "r²SCAN+rVV10": 0.51, "rev-vdW-DF2": 0.3, "r²SCAN+rVV10 with spin–orbit coupling": 0.51}, "below_the_conduction_band_eV": {"HSE06": 1.64, "screened hybrid": 2.15, "r²SCAN+rVV10": 1.47, "rev-vdW-DF2": 1.35, "r²SCAN+rVV10 with spin–orbit coupling": 1.45}, "notes_on_the_results": {"caution": ["At the charge 0 the same atoms were 0.4 eV lower as another defect, in HSE06, which isn't counted."]}}, {"transition": "(0/-1)", "caution": "Some of these results are doubtful; see the notes after them.", "from_the_vacuum_eV": {"HSE06": -3.67, "screened hybrid": -3.86, "r²SCAN+rVV10": -3.79, "rev-vdW-DF2": -3.64, "r²SCAN+rVV10 with spin–orbit coupling": -3.79}, "above_the_valence_band_eV": {"HSE06": 1.92, "screened hybrid": 2.28, "r²SCAN+rVV10": 1.55, "rev-vdW-DF2": 1.51, "r²SCAN+rVV10 with spin–orbit coupling": 1.55}, "below_the_conduction_band_eV": {"HSE06": 0.54, "screened hybrid": 1.18, "r²SCAN+rVV10": 0.43, "rev-vdW-DF2": 0.14, "r²SCAN+rVV10 with spin–orbit coupling": 0.41}, "notes_on_the_results": {"caution": ["At the charge 0 the same atoms were 0.4 eV lower as another defect, in HSE06, which isn't counted. At the charge -1 the same atoms were 0.5 eV lower as another defect, in HSE06, which isn't counted."]}}], "agreement_of_the_methods": "HSE06, r²SCAN+rVV10 and rev-vdW-DF2 agree on the sign of the formation energy from the elements, and span 0.15 eV, or 4% of the largest. HSE06, screened hybrid, r²SCAN+rVV10 and rev-vdW-DF2 agree on its charge at mid-gap. From the vacuum, the 4 functionals' (+2/+1) levels span 0.29 eV, or 12% of HSE06's gap. From the vacuum, the 4 functionals' (+1/0) levels span 0.08 eV, or 3% of HSE06's gap. From the vacuum, the 4 functionals' (0/-1) levels span 0.22 eV, or 9% of HSE06's gap.", "states": [{"charge": 2, "method": "HSE06", "net_spin_μB": 0, "structure": "One Ge lies 0.26 Å outwards and 1.36 Å sideways from a site of Ge, with 2 S at 2.43 and 2.46 Å and 1 Ge at 2.60 Å. One S lies 1.54 Å inwards and 1.01 Å sideways from a site of S, with 3 Ge at 2.30, 2.49 and 2.58 Å. One Ge lies 0.47 Å inwards and 0.88 Å sideways from a site of S, with 2 S at 2.30 and 2.38 Å and 2 Ge at 2.52 and 2.69 Å. One Ge lies 1.11 Å inwards and 0.87 Å sideways from a site of Ge, with 2 S at 2.33 Å and 2 Ge at 2.60 and 2.63 Å. A site of S is empty. A site of Ge is empty. The sheet bends by 0.5 Å across the cell.", "Bader_charges_e": ["Ge +0.69", "S -0.89", "Ge +0.74", "Ge +0.48"], "one_electron_levels_in_the_gap_eV": {"HSE06": ["0.02: filled, 71% on Ge, 29% on S", "1.69: empty, 66% on Ge, 34% on S", "2.26: empty, 67% on Ge, 33% on S", "2.39: empty, 65% on Ge, 35% on S"], "r²SCAN+rVV10 with spin–orbit coupling": ["1.11 (×2): empty", "1.76 (×2): empty", "1.81 (×2): empty"]}, "charge_correction_eV": 2.55, "nearest_atoms": ["Ge -0.74 2.26 1.28", "S 0.33 -1.48 0.53", "Ge 2.55 -0.93 0.44", "Ge -2.50 0.92 -0.09", "S 3.62 -2.23 -1.25", "S -4.56 0.07 0.64", "Ge 3.81 1.34 1.13", "Ge -1.26 -0.96 -1.45", "S -3.13 2.33 -1.83", "S 0.23 2.14 -0.94", "S -1.45 4.48 0.48", "Ge 0.33 -3.48 2.01", "Ge 3.68 -3.13 0.92", "S 5.70 -0.09 0.87", "Ge -4.78 -1.00 -1.53", "Ge -6.47 1.65 0.94", "S -3.00 -2.58 -1.03", "S 3.80 2.04 -1.12", "Ge -3.14 -3.10 1.32", "S 2.10 -4.76 0.98", "S -4.93 4.41 0.66", "Ge -1.36 -5.53 -1.19", "S 2.11 4.47 0.88", "Ge 5.68 -0.73 -1.45", "Ge -1.27 3.80 -1.90", "Ge 2.07 -5.63 -1.33", "S -1.41 -4.80 1.14"], "next_states_found": [{"higher_by_eV": {"HSE06": 0.42}, "net_spin_μB": 2, "structure": "One Ge lies 0.15 Å outwards and 1.32 Å sideways from a site of Ge, with 2 S at 2.39 and 2.44 Å and 1 Ge at 2.65 Å. One S lies 0.89 Å inwards and 0.81 Å sideways from a site of S, with 3 Ge at 2.32, 2.41 and 2.54 Å. One Ge lies 1.06 Å inwards and 0.62 Å sideways from a site of Ge, with 2 S at 2.29 Å and 2 Ge at 2.65 Å. A site of S is empty. A site of S is empty, and around it Ge–Ge is 2.75 Å, against 3.91 Å in the perfect sheet. Of the host's atoms, these have drawn together: Ge–Ge from 3.91 to 2.75 Å. The sheet bends by 0.5 Å across the cell."}, {"higher_by_eV": {"HSE06": 0.52}, "net_spin_μB": 0, "structure": "One Ge lies 1.22 Å sideways from a site of S, with 2 S at 2.39 and 2.64 Å and 2 Ge at 2.67 and 2.85 Å. A site of Ge is empty. Around a taken site of S, Ge–Ge has closed from 3.91 to 3.17 Å. A site of S is empty, and around it Ge–Ge is 4.61 Å, against 3.91 Å in the perfect sheet. The sheet bends by 0.3 Å across the cell."}]}, {"charge": 1, "method": "HSE06", "net_spin_μB": 1, "structure": "One Ge lies 0.20 Å outwards and 1.33 Å sideways from a site of Ge, with 2 S at 2.42 and 2.47 Å and 1 Ge at 2.61 Å. One S lies 0.77 Å inwards and 0.69 Å sideways from a site of S, with 3 Ge at 2.34 and 2.46 (×2) Å. One Ge lies 1.12 Å inwards and 0.86 Å sideways from a site of Ge, with 2 S at 2.33 and 2.35 Å and 2 Ge at 2.61 and 2.63 Å. A site of S is empty. A site of S is empty, and around it Ge–Ge is 2.75 Å, against 3.91 Å in the perfect sheet. Of the host's atoms, these have drawn together: Ge–Ge from 3.91 to 2.75 Å. The sheet bends by 0.5 Å across the cell.", "largest_moments_μB": ["Ge 0.37", "Ge 0.37"], "Bader_charges_e": ["Ge +0.68", "S -0.94", "Ge +0.48"], "one_electron_levels_in_the_gap_eV": {"HSE06": ["0.24: up, filled, 71% on Ge, 29% on S", "2.30: up, empty, 67% on Ge, 33% on S", "0.14: down, filled, 74% on Ge, 27% on S", "1.44: down, empty, 79% on Ge, 21% on S", "2.31: down, empty, 66% on Ge, 34% on S"], "r²SCAN+rVV10 with spin–orbit coupling": ["0.05: filled", "0.16: filled", "0.94: empty", "1.80 (×2): empty"]}, "charge_correction_eV": 0.64, "nearest_atoms": ["Ge -0.02 1.63 1.14", "S 1.06 -2.34 -0.34", "Ge -1.83 0.32 -0.22", "Ge 4.17 0.38 0.50", "S -3.90 -0.51 0.51", "S -2.46 1.80 -1.91", "Ge 2.96 -1.34 -1.27", "S 0.94 1.61 -1.08", "Ge -0.74 -1.51 -1.77", "Ge 1.07 -3.82 1.63", "S -0.74 3.89 0.44", "Ge -4.16 -1.56 -1.65", "Ge -2.41 -3.62 1.09", "Ge -5.85 1.05 0.84", "Ge 4.61 -3.66 1.21", "S 4.55 -3.10 -1.14", "S 6.31 -0.65 0.63", "S -0.67 -5.30 0.99", "S -2.39 -3.17 -1.27", "S -4.23 3.84 0.63", "S 2.83 3.90 0.81", "S 2.84 -5.30 1.03", "Ge -0.62 -6.11 -1.29", "Ge 2.82 -6.10 -1.25", "Ge -0.59 3.28 -1.96"], "next_states_found": [{"higher_by_eV": {"HSE06": 0.21}, "net_spin_μB": 1, "structure": "One Ge lies 0.19 Å outwards and 1.36 Å sideways from a site of Ge, with 2 S at 2.42 and 2.48 Å and 1 Ge at 2.60 Å. One S lies 1.32 Å inwards and 1.03 Å sideways from a site of S, with 3 Ge at 2.31, 2.48 and 2.52 Å. One Ge lies 0.37 Å inwards and 0.87 Å sideways from a site of S, with 2 S at 2.31 and 2.36 Å and 2 Ge at 2.69 and 2.81 Å. One Ge lies 1.16 Å inwards and 0.82 Å sideways from a site of Ge, with 2 S at 2.33 Å and 2 Ge at 2.60 and 2.62 Å. A site of S is empty. A site of Ge is empty. The sheet bends by 0.6 Å across the cell."}]}, {"charge": 0, "method": "HSE06", "net_spin_μB": 0, "structure": "One Ge lies 0.21 Å outwards and 1.35 Å sideways from a site of Ge, with 2 S at 2.42 and 2.48 Å and 1 Ge at 2.61 Å. One Ge lies 0.41 Å inwards and 0.87 Å sideways from a site of Ge, with 2 S at 2.43 and 2.45 Å and 1 Ge at 2.72 Å. One Ge lies 1.13 Å inwards and 0.91 Å sideways from a site of Ge, with 2 S at 2.34 and 2.37 Å and 2 Ge at 2.61 and 2.66 Å. A site of S is empty. A site of S is empty. The sheet bends by 0.5 Å across the cell.", "Bader_charges_e": ["Ge +0.66", "Ge +0.47", "Ge +0.47"], "one_electron_levels_in_the_gap_eV": {"HSE06": ["0.24: filled, 75% on Ge, 25% on S", "0.94: filled, 82% on Ge, 18% on S"], "r²SCAN+rVV10 with spin–orbit coupling": ["0.15 (×2): filled", "0.84 (×2): filled", "1.85 (×2): empty"]}, "nearest_atoms": ["Ge -0.50 1.26 1.20", "Ge 3.69 -0.17 0.67", "Ge -2.25 -0.09 -0.19", "S -4.36 -0.90 0.50", "S -2.90 1.42 -1.86", "S 0.49 1.21 -1.01", "S 5.90 -1.17 0.56", "Ge 2.60 -1.57 -1.38", "S 4.10 1.25 -1.29", "S -1.18 3.52 0.47", "Ge -1.15 -1.88 -1.80", "S 0.66 -2.86 -0.60", "Ge 4.17 -3.86 0.96", "Ge -4.59 -1.94 -1.68", "Ge -2.83 -3.99 1.04", "Ge 7.63 0.48 0.95", "Ge -6.31 0.62 0.84", "S 5.92 3.51 0.82", "S 2.39 3.53 0.86", "S -4.69 3.47 0.65", "Ge 0.64 -4.04 1.47", "Ge -1.01 2.87 -1.91", "S -2.83 -3.54 -1.32"], "next_states_found": [{"higher_by_eV": {"HSE06": 0.1}, "net_spin_μB": 0, "structure": "One Ge lies 1.25 Å sideways from a site of S, with 2 S at 2.42 and 2.46 Å and 2 Ge at 2.82 and 2.85 Å. One S lies 0.69 Å inwards and 0.87 Å sideways from a site of S, with 4 Ge at 2.44, 2.46, 2.52 and 2.54 Å. A site of Ge is empty. Around a taken site of S, Ge–Ge has closed from 3.91 to 3.20 Å. A site of S is empty, and around it Ge–Ge is 2.70 Å, against 3.91 Å in the perfect sheet. Of the host's atoms, these have drawn together: Ge–Ge from 3.91 to 2.70 Å. The sheet bends by 0.2 Å across the cell."}]}, {"charge": -1, "method": "HSE06", "net_spin_μB": 1, "structure": "One Ge lies 0.49 Å inwards and 0.66 Å sideways from a site of S, with 1 S at 2.40 Å and 2 Ge at 2.55 and 2.62 Å. One Ge lies 0.06 Å inwards and 1.27 Å sideways from a site of S, with 2 S at 2.46 Å and 1 Ge at 2.76 Å. A site of Ge is empty. A site of Ge is empty, and around it S–S is 3.48 Å, against 3.54 Å in the perfect sheet. The sheet bends by 0.5 Å across the cell.", "largest_moments_μB": ["Ge 0.50", "Ge 0.21"], "Bader_charges_e": ["Ge +0.18", "Ge +0.48"], "one_electron_levels_in_the_gap_eV": {"HSE06": ["0.41: up, filled, 73% on Ge, 27% on S", "0.63: up, filled, 80% on Ge, 20% on S", "0.83: up, filled, 82% on Ge, 18% on S", "0.59: down, filled, 77% on Ge, 23% on S", "0.83: down, filled, 82% on Ge, 18% on S", "1.95: down, empty, 82% on Ge, 18% on S"], "r²SCAN+rVV10 with spin–orbit coupling": ["0.38: filled", "0.50: filled", "0.55: filled", "0.76 (×2): filled", "1.47: empty"]}, "charge_correction_eV": 0.69, "nearest_atoms": ["Ge -2.73 -0.34 0.21", "Ge 1.55 -0.33 0.60", "S -1.70 1.36 -1.14", "S 3.86 -1.14 0.41", "S 1.97 1.31 -1.18", "Ge -4.89 0.91 1.00", "Ge -2.93 -1.75 -1.90", "Ge 0.69 -1.60 -1.70", "S 0.27 3.61 0.98", "S 3.82 3.61 0.94", "Ge -1.25 -3.73 0.81", "Ge -4.77 -3.81 1.00", "Ge 5.52 0.53 0.95", "Ge 2.19 -3.73 0.63", "S -5.07 1.68 -1.27", "S -6.58 -0.84 0.64", "S -3.26 3.75 0.87", "S -4.76 -3.21 -1.30", "Ge 0.18 2.86 -1.31", "S -1.15 -3.26 -1.48"], "next_states_found": [{"higher_by_eV": {"HSE06": 0.1}, "net_spin_μB": 1, "structure": "One Ge lies 0.14 Å inwards and 1.06 Å sideways from a site of S, with 1 S at 2.43 Å and 2 Ge at 2.64 and 2.66 Å. One Ge lies 0.33 Å inwards and 1.16 Å sideways from a site of Ge, with 2 S at 2.46 Å and 1 Ge at 2.76 Å. A site of Ge is empty. A site of S is empty. The sheet bends by 0.3 Å across the cell."}, {"higher_by_eV": {"HSE06": 0.38}, "net_spin_μB": 1, "structure": "One Ge lies 0.35 Å inwards and 1.06 Å sideways from a site of Ge, with 2 S at 2.45 and 2.48 Å and 1 Ge at 2.75 Å. One Ge lies 0.77 Å inwards and 1.24 Å sideways from a site of S, with 2 S at 2.39 and 2.42 Å and 2 Ge at 2.55 and 2.63 Å. A site of S is empty, and around it Ge–Ge is 4.46 Å, against 3.91 Å in the perfect sheet. A site of Ge is empty, and around it S–S is 3.61 Å, against 3.54 Å in the perfect sheet. The sheet bends by 0.4 Å across the cell."}]}], "lowest_neutral_shapes_of_the_search": [{"method": "r²SCAN+rVV10, roughly, in the small cell", "above_the_lowest_eV": 0.0, "net_spin_μB": 0, "structure": "One Ge lies 0.25 Å outwards and 1.35 Å sideways from a site of Ge, with 2 S at 2.42 and 2.47 Å and 1 Ge at 2.62 Å. One Ge lies 1.04 Å inwards and 0.91 Å sideways from a site of Ge, with 2 S at 2.34 and 2.37 Å and 2 Ge at 2.62 and 2.64 Å. A site of S is empty. A site of S is empty, and around it Ge–Ge is 2.74 Å, against 3.90 Å in the perfect sheet. Of the host's atoms, these have drawn together: Ge–Ge from 3.90 to 2.74 Å. The sheet bends by 0.2 Å across the cell."}, {"method": "r²SCAN+rVV10, roughly, in the small cell", "above_the_lowest_eV": 0.03, "net_spin_μB": 0, "structure": "One Ge lies 0.31 Å inwards and 1.19 Å sideways from a site of Ge, with 2 S at 2.42 and 2.48 Å and 2 Ge at 2.82 and 2.84 Å. One S lies 0.69 Å inwards and 0.86 Å sideways from a site of S, with 4 Ge at 2.43, 2.48 and 2.52 (×2) Å. A site of S is empty, and around it Ge–Ge is 3.22 Å, against 3.90 Å in the perfect sheet. A site of S is empty, and around it Ge–Ge is 2.71 Å, against 3.90 Å in the perfect sheet. Of the host's atoms, these have drawn together: Ge–Ge from 3.90 to 2.71 Å. The sheet bends by 0.2 Å across the cell."}, {"method": "r²SCAN+rVV10, roughly, in the small cell", "above_the_lowest_eV": 0.19, "net_spin_μB": 0, "structure": "One Ge lies 0.91 Å inwards and 1.00 Å sideways from a site of S, with 1 S at 2.41 Å and 3 Ge at 2.57, 2.67 and 2.75 Å. One S lies 0.77 Å inwards and 0.98 Å sideways from a site of S, with 4 Ge at 2.49, 2.52 (×2) and 2.56 Å. A site of Ge is empty. A site of S is empty, and around it Ge–Ge is 3.55 Å, against 3.90 Å in the perfect sheet. The sheet bends by 0.3 Å across the cell."}, {"method": "r²SCAN+rVV10, roughly, in the small cell", "above_the_lowest_eV": 0.22, "net_spin_μB": 0, "structure": "One Ge lies 0.81 Å inwards and 1.05 Å sideways from a site of Ge, with 1 S at 2.37 Å and 2 Ge at 2.59 and 2.73 Å. One Ge lies 0.40 Å beyond the sheet's outer plane of atoms, bridging two atoms, with 1 S at 2.32 Å and 2 Ge at 2.49 and 2.73 Å. One Ge lies 0.44 Å inwards and 1.10 Å sideways from a site of Ge, with 3 S at 2.44 (×2) and 2.47 Å. One Ge lies 1.34 Å inwards and 0.67 Å sideways from a site of Ge, with 2 S at 2.28 Å and 2 Ge at 2.45 and 2.59 Å. A site of S is empty. A site of Ge is empty, and around it S–S is 3.79 Å, against 3.53 Å in the perfect sheet. A site of S is empty. Of the host's atoms, these have drawn apart: Ge–S from 2.41 to 3.38 Å. The sheet bends by 0.4 Å across the cell."}], "the_same_neutral_atoms_as_another_defect": {"lower_by_eV": {"HSE06": 0.37, "r²SCAN+rVV10": 0.38}, "method": "HSE06", "net_spin_μB": 0, "structure": "One Ge lies 1.09 Å outwards and 0.64 Å sideways from a site of S, with 1 S at 2.47 Å and 2 Ge at 2.53 Å. From it, that site's other neighbours are 1 Ge at 4.40 Å. One S lies 1.38 Å inwards and 0.75 Å sideways from a site of S, with 4 Ge at 2.46 (×2) and 2.48 (×2) Å. A site of Ge is empty. A site of S is empty, and around it Ge–Ge is 2.66 Å, against 3.91 Å in the perfect sheet. A site of S is empty, and around it Ge–Ge is 2.66 Å, against 3.91 Å in the perfect sheet. Of the host's atoms, these have drawn together: Ge–Ge from 3.91 to 2.66 Å (×2). The sheet bends by 0.5 Å across the cell."}, "run_times": ["r²SCAN+rVV10 single point in our DFT code (48 atoms): 17 s on 4 vCPUs (AMD EPYC).", "r²SCAN+rVV10 rough relaxations of the search, up to eight in turn, in our DFT code, 18 runs (46 atoms): 47 to 1,393 s each on 4 vCPUs (AMD EPYC, Intel Xeon).", "relaxations with a learned potential, and not DFT (46 atoms): 12 s on one shared H100.", "relaxations with the learned potential PET-MAD, and not DFT (46 atoms): 90 s on 16 vCPUs (Intel Xeon).", "r²SCAN+rVV10 single point in our DFT code, 7 runs (98 to 100 atoms): 32 to 213 s each on 16 vCPUs (AMD EPYC, Intel Xeon).", "r²SCAN+rVV10 relaxation in our DFT code, 16 runs (98 atoms): 64 to 387 s each on 16 vCPUs (AMD EPYC, AMD EPYC 9755, Intel Xeon, Intel Xeon 6975P-C, Intel Xeon Platinum 8488C).", "HSE06 single point in our DFT code (100 atoms): 12 s on one H200.", "HSE06 relaxation in our DFT code, 16 runs (98 atoms): 162 to 1,500 s each on 16 vCPUs (AMD EPYC, AMD EPYC 9755, Intel Xeon).", "HSE06 relaxation in our DFT code (98 atoms): 18 s on one H200.", "r²SCAN+rVV10 search for a lower electronic state in our DFT code, 7 runs (98 atoms): 123 to 333 s each on 16 vCPUs (AMD EPYC, AMD EPYC 9755, Intel Xeon).", "HSE06 search for a lower electronic state in our DFT code, 6 runs (98 atoms): 591 to 2,407 s each on 16 vCPUs (AMD EPYC, Intel Xeon, Intel Xeon 6975P-C).", "screened hybrid single point in our DFT code (100 atoms): 23 s on one H200.", "screened hybrid single point with a search for a lower electronic state in our DFT code, 5 runs (98 atoms): 720 to 2,142 s each on 32 vCPUs (Intel Xeon).", "rev-vdW-DF2 single point in our DFT code (100 atoms): 49 s on 16 vCPUs (Intel Xeon).", "rev-vdW-DF2 relaxation with a search for a lower electronic state in our DFT code, 5 runs (98 atoms): 82 to 365 s each on 16 vCPUs (AMD EPYC, AMD EPYC 9755, Intel Xeon).", "r²SCAN+rVV10 spin–orbit single point in our DFT code (100 atoms): 9 s on one H200.", "r²SCAN+rVV10 spin–orbit single point with a search for a lower electronic state in our DFT code, 5 runs (98 atoms): 45 to 405 s each on 32 vCPUs (AMD EPYC, Intel Xeon)."]}